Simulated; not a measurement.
{"formula": "TaO(AsO4)", "space_group": "P4/n", "property": "Bader charges", "method": {"name": "r²SCAN, with Bader's analysis of the density", "program": "our DFT code", "known_error": "In our tests on over 100 crystals, our DFT code's and VASP's mean charges of an element differed by 0.01 e in the median, and by about 0.3 e at most, in perchlorates, where our DFT code's match a calculation with all the electrons."}, "notes": ["A Bader charge is not an oxidation state: in a salt it's usually smaller, and in an alloy it also counts how the atoms share the space.", "Our own script averages the atoms' charges, and gives any maximum of the density on a bond between two like atoms of a non-metal or metalloid to those atoms.", "The values leave out spin–orbit coupling.", "The remaining notes are on the crystal's structure and ground state.", "In a wide-gap oxide of Ti, V, Nb, Ta, Mo or W, the gap in r²SCAN is typically 0 to 15% below the measured edge of absorption, by our tests."], "caution": "The crystal's structure or ground state is in some doubt; see the notes after the results.", "values": {"mean_charges_e": {"Ta": 3.09, "As": 2.97, "O": -1.21}, "mean_basin_volumes_Å3": {"Ta": 9.1, "As": 7.2, "O": 14.1}}, "structure": {"origin_choice": 2, "cell": {"a": 6.61, "c": 3.969}, "sites": [["Ta", "2c", 0.25, 0.25, 0.2747], ["As", "2a", 0.25, 0.75, 0], ["O", "2c", 0.25, 0.25, 0.7348], ["O", "8g", 0.0458, 0.7004, 0.7638]], "relaxed_in": "r²SCAN", "starting_structure": "a calculated one from the Open Quantum Materials Database"}, "ground_state": {"method": "r²SCAN", "program": "our DFT code", "energy_above_hull_meV_per_atom": 15, "magnetic_order": "none"}, "notes_on_the_results": {"notes": ["The remaining notes are on the crystal's structure and ground state.", "The crystal lies 15 meV per atom above another structure of this formula, one from our own calculations in space group Cmc2_1."]}, "run_times": {"this_property": ["Our DFT code, r²SCAN single point with Bader charges (14 atoms, 216 k-points): 17 s on 4 vCPUs (AMD EPYC)."]}}